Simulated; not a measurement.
{"formula": "AgSeS2O8", "space_group": "C2/m", "property": "magnetic ground state among collinear orders", "method": {"name": "r²SCAN+rVV10", "program": "dft", "known_error": "On insulators without a U in our tests, it told rightly whether a magnet has a net moment or is an antiferromagnet in 124 of 135, missed measured ordered moments by 0.4 μB on average, and gave an order to 9 of 22 that really have none. Its competing phases and elements may have used any of our builds. Put on one zero, their energies agreed within 0.13 meV per atom in nine of ten, but about one magnetic run in fifty ended in another state."}, "notes": ["The moments are spins alone, and a site's is that within a sphere whose radius is about 0.4 of its atom's shortest bond.", "Where the moments lie on non-metals, the gap in r²SCAN+rVV10 can be far narrower than a hybrid functional's."], "caution": "Some of these results are doubtful; see the notes after them.", "values": {"magnetic_order": "antiferromagnetic", "kind_of_order_is_decided_in_this_method": true, "net_moment_μB_per_formula_unit": 0.0, "site_moments_μB": {"Se": [0.32, -0.32]}, "list_of_orders": [{"order": "the ground state's order (spins opposed in half of the Se–Se pairs at 5.07 Å, all at 5.10 Å and none at 7.32 Å)", "energy_meV_per_magnetic_atom": -6.0}, {"order": "spins opposed in half of the Se–Se pairs at 5.07 Å, all at 5.10 Å and all at 7.32 Å", "energy_meV_per_magnetic_atom": -5.9}, {"order": "spins opposed in all of the Se–Se pairs at 5.07 Å, none at 5.10 Å and none at 7.32 Å", "energy_meV_per_magnetic_atom": -5.3}, {"order": "spins opposed in all of the Se–Se pairs at 5.07 Å, none at 5.10 Å and all at 7.32 Å", "energy_meV_per_magnetic_atom": -5.2}, {"order": "parallel spins", "energy_meV_per_magnetic_atom": 0}]}, "structure": {"cell": {"a": 8.766, "b": 5.104, "c": 7.324, "beta": 100.25}, "sites": [["Ag", "2a", 0, 0, 0], ["Se", "2c", 0, 0, 0.5], ["S", "4i", 0.3748, 0, 0.263], ["O", "4i", 0.2907, 0, 0.0751], ["O", "4i", 0.2886, 0, 0.4125], ["O", "8j", 0.0148, 0.2608, 0.7162]], "relaxed_in": "r²SCAN+rVV10", "starting_structure": "a calculated one from the Alexandria database"}, "ground_state": {"method": "r²SCAN+rVV10", "program": "dft", "energy_above_hull_meV_per_atom": 111}, "notes_on_the_results": {"notes": ["By their coarse meshes of k-points, the list's energies can be several meV off.", "The crystal's relaxation moved far from the starting structure.", "The crystal's strongest bonds, judged by their lengths, formed layers before its relaxation, and now form a three-dimensional network.", "Spins are opposed in half of the Se–Se pairs at 5.07 Å and in all at 5.10 Å. The spins form alternating (110) layers, 4.4 Å apart.", "This is the lowest state found from 11 collinear starts. The list's distances and energies, per Se, are from rougher runs with fewer k-points, on the structure relaxed from parallel spins. With the full k-points, and relaxed only where that promised a gain, this state lies 6.0 meV per Se below parallel spins. Relaxing this order promised next to no gain, so its structure is the one to which the parallel start relaxed. The list leaves out further states, from 0.0 up."]}}